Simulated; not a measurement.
{"formula": "CuPtPSe2", "space_group": "Cmc2_1", "property": "optical response and colour of a metal", "method": {"name": "r²SCAN", "program": "dft", "known_error": "In our tests on 21 metals, its reflectance near 633 nm missed the measured one by 4 percentage points in the median, but by 19 to 28 in copper, TiN and AuAl₂, and in an earlier test by 38 in VN."}, "notes": ["The spectrum is that of independent particles, without local fields or spin–orbit coupling. The free electrons' damping isn't calculated, but taken as 0.1 eV. The transitions between bands are smeared by 0.1 eV, and their lifetimes, which would smooth peaks and dips, are left out.", "A reflectance is a flat surface's at normal incidence, and the colour is that of its mirror reflection in daylight. They and ε are means over polarisations. The film is free-standing and has that mean ε, and the sunlight is AM1.5G. The sphere is far smaller than the wavelength, and a value for a range is a mean over photon energy.", "r²SCAN puts the filled d bands of Cu too high, so any transitions from them begin too low, in a true metal by some tenths of an eV.", "The remaining notes are on the crystal's structure and ground state.", "r²SCAN puts Cu's and Ag's filled d levels too high, so such a compound's gap is typically 0.6 to 1.1 eV too narrow, and can close."], "caution": "Some of these results are doubtful; see the notes after them.", "values": {"unscreened_plasma_energy_of_free_electrons_eV": null, "polarisation_of_plasmon_and_onset": "none, as they are those of the mean ε", "lowest_plasmon_eV": null, "interband_onset_eV": 0.38, "reflectance_percent": {"450 nm": 42, "550 nm": 48, "633 nm": 47, "650 nm": 47}, "permittivity_at_633_nm": {"ε1": 14, "ε2": 18}, "interband_ε2": {"0.5 eV": 2.3, "0.75 eV": 8.0, "1 eV": 13, "1.25 eV": 16, "1.5 eV": 15, "2 eV": 19, "3 eV": 12, "5 eV": 7.2}, "colour_CIELAB": {"L*": 75, "a*": -2, "b*": 6, "C*": 6}, "sunlight_absorbed_by_an_opaque_piece_percent": 55, "daylight_through_a_10_nm_film_percent": 24, "width_of_hyperbolic_range_eV": 0.0, "absorption_of_a_small_sphere_in_water_um2_per_um3": {"400 to 700 nm": 12, "700 to 1350 nm": 3.2}, "mean_interband_ε2_from_800_to_2500_nm": 12}, "structure": {"cell": {"a": 3.806, "b": 16.399, "c": 5.934}, "sites": [["Cu", "4a", 0, 0.0491, 0], ["Pt", "4a", 0, 0.3136, 0.0148], ["P", "4a", 0, 0.2656, 0.3984], ["Se", "4a", 0, 0.0872, 0.6196], ["Se", "4a", 0, 0.3789, 0.629]], "relaxed_in": "r²SCAN", "starting_structure": "a calculated one, made by putting other elements into a structure from the Materials Project or the Crystallography Open Database and relaxing it with the learned potential PET-OMat"}, "ground_state": {"method": "r²SCAN", "program": "dft", "energy_above_hull_meV_per_atom": 20, "magnetic_order": "none"}, "notes_on_the_results": {"notes": ["In this method it is a semimetal, whose few free carriers depend on how the Fermi level is smeared. Their plasma energy comes out about 1.0 eV (1.2 along a, 0.8 along b and 0.9 along c), which is too rough to count as a value, and the plasmon gets none either.", "Up to 8 eV, the mean ε₂ of the transitions between bands has a local peak of 20 at 2.1 eV. It first reaches 1 at 0.38 eV.", "The absorption of a small sphere of it in water has no strong, clear peak between 0.5 and 5 eV, but rises to 44 μm² per μm³ by 5 eV. The sphere's plasmon needs ε₁ near −3.5 and a small ε₂.", "From 6.44 eV to 7.11 eV, ε₁ is negative for one polarisation and positive for another, and that is the widest of several such stretches. But to count as hyperbolic it has to be larger in size than ε₂ in both, and no such range is 0.05 eV wide. Within that stretch it comes nearest at 6.82 eV, where ε is 0.88 + 6.5i along a, −1.0 + 7.4i along b and 0.55 + 6.5i along c."]}, "run_times": {"this_property": ["r²SCAN single point with independent-particle optics (10 atoms, 360 k-points, 65 empty bands): 18 min on 16 vCPUs (AMD EPYC)."]}}